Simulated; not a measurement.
{"formula": "YSc2", "space_group": "C2/m", "property": "electric field gradients and quadrupole couplings", "method": {"name": "r²SCAN", "program": "dft", "known_error": "In our tests on 74 crystals, none a known magnet or with a U, 83 quadrupole couplings lay typically 10% from the measured ones, but small ones can be far off, and in four salts with nearly degenerate d orbitals Fe's Mössbauer splittings were mostly 1.6 to 3 times too large."}, "notes": ["The gradients are for atoms at rest. Vzz is the tensor's principal value of largest size. A coupling is the size of eQVzz/h, for the isotope's tabulated quadrupole moment Q (Stone, IAEA, INDC(NDS)-0833, 2021). A site's number counts its element's sites in the structure's order.", "The gradients are those of the magnetic state, whose order, uneven filling of the orbitals or slight distortion can give a site a gradient or an asymmetry that the structure's symmetry forbids. Where it makes a site's atoms differ, the largest is given. An NQR line leaves out the hyperfine field of that order, which would split it.", "The remaining notes are on the crystal's structure and ground state.", "r²SCAN can give a metal moments that are too large, or that the real one lacks, and can choose the wrong order."], "caution": "Some of these results are doubtful; see the notes after them.", "values": {"sites": {"Y": {"Vzz_1e21_V_per_m2": 1.55, "asymmetry": 0.7}, "Sc1": {"Vzz_1e21_V_per_m2": -1.06, "asymmetry": 0.73, "Vzz_axis": "at 40° to its shortest bond (to Sc)", "isotope": "45Sc", "quadrupole_coupling_size_MHz": 5.62, "highest_NQR_line_MHz": 1.14}, "Sc2": {"Vzz_1e21_V_per_m2": 1.9, "asymmetry": 0.78, "Vzz_axis": "at 52° to its shortest bond (to Sc)", "isotope": "45Sc", "quadrupole_coupling_size_MHz": 10.1, "highest_NQR_line_MHz": 2.02}}}, "structure": {"cell": {"a": 12.384, "b": 3.439, "c": 8.072, "beta": 104.71}, "sites": [["Y", "4i", 0.1854, 0, 0.143], ["Sc", "4i", 0.1338, 0, 0.5276], ["Sc", "4i", 0.4688, 0, 0.2076]], "relaxed_in": "r²SCAN", "starting_structure": "a calculated one from the Alexandria database"}, "ground_state": {"method": "r²SCAN", "program": "dft", "energy_above_hull_meV_per_atom": 38, "magnetic_order": "antiferromagnetic"}, "notes_on_the_results": {"notes": ["At Y, a coarser mesh of k-points may change the gradient by up to a quarter, or by 0.04 × 10²¹ V/m² where it is small."]}, "run_times": {"this_property": ["r²SCAN single point with electric field gradients, 2 runs (12 atoms, spin-polarised): 1.9 min (264 k-points) and 4.8 min (560 k-points) on 16 vCPUs."]}}